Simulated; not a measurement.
{"formula": "RbSrF3", "space_group": "P4/mbm", "property": "electric field gradients and quadrupole couplings", "method": {"name": "r²SCAN", "program": "dft", "known_error": "In our tests on 74 crystals, 83 quadrupole couplings of various elements lay typically 10% from the measured ones, and within 25% four times in five, though small ones can be far off."}, "notes": ["The gradients are for atoms at rest. Vzz is the tensor's principal value of largest size. A coupling is the size of eQVzz/h, for the isotope's tabulated quadrupole moment Q (Stone, IAEA, INDC(NDS)-0833, 2021). A site's number counts its element's sites in the structure's order.", "The remaining notes are on the crystal's structure and ground state.", "The gap of a halide in r²SCAN is typically 25 to 35% too narrow, by our tests."], "structure": {"cell": {"a": 6.504, "c": 4.773}, "sites": [["Rb", "2c", 0, 0.5, 0.5], ["Sr", "2a", 0, 0, 0], ["F", "2b", 0, 0, 0.5], ["F", "4g", 0.1785, 0.6785, 0]], "relaxed_in": "r²SCAN", "starting_structure": "a calculated one from the Alexandria database"}, "values": {"sites": {"Rb": {"Vzz_1e21_V_per_m2": 6.23, "asymmetry": 0.77, "Vzz_axis": "at right angles to c", "isotope": "87Rb", "quadrupole_coupling_size_MHz": 20.1, "highest_NQR_line_MHz": 11.0}, "Sr": {"Vzz_1e21_V_per_m2": 0.187, "asymmetry": 0.0, "isotope": "87Sr", "quadrupole_coupling_size_MHz": 1.38, "highest_NQR_line_MHz": 0.23}, "F1": {"Vzz_1e21_V_per_m2": -0.88, "asymmetry": 0.0}, "F2": {"Vzz_1e21_V_per_m2": 0.55, "asymmetry": 0.44}}}, "ground_state": {"method": "r²SCAN", "program": "dft", "energy_above_hull_meV_per_atom": 51, "magnetic_order": "none"}, "notes_on_the_results": {"notes": ["The remaining notes are on the crystal's structure and ground state.", "Another structure of this formula, one from OQMD in space group Pnma, lies 9 meV per atom below the crystal."]}, "run_times": {"this_property": ["r²SCAN single point with electric field gradients (10 atoms, 180 k-points): 9 s on 4 vCPUs (Intel Xeon)."]}}